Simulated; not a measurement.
{"formula": "DyNiBi", "space_group": "F-43m", "property": "piezoelectric response", "method": {"name": "r²SCAN, from the Berry phases and stresses of strained cells, the Born charges and the vibrations at Γ, at 0 K", "program": "our DFT code", "known_error": "In our tests of r²SCAN on three crystals like wurtzite, d₃₃ was 2 to 20% from the measured one, and a soft crystal's coefficients, or those whose electrons' and atoms' parts largely cancel, can be much further off; none of those tests used our PAW files with 4f in the core."}, "notes": ["The coefficients are the independent ones of one domain, in Voigt's notation, with x along a and y in the plane of a and b. e is for a held strain, and d for a free crystal. Both change sign in the inverted crystal.", "The values leave out spin–orbit coupling.", "The remaining notes are on the crystal's structure and ground state.", "Dy is calculated as trivalent, with its 4f electrons held in the core, so their moment and levels are left out. Its PAW file is pslibrary's, regenerated with an added f projector that was set by agreement with VASP.", "Without spin–orbit coupling, the gap in r²SCAN of a compound of Pb, Bi or Po can be far wider than the real one, as it is in PbTe and Bi₂Te₃.", "The ground state's values with spin–orbit coupling are our DFT code's without it, plus the changes that VASP finds in r²SCAN, since our DFT code can't add it with our PAW files that hold 4f electrons in the core."], "caution": "The crystal's structure or ground state is in some doubt; see the notes after the results.", "values": {"largest_longitudinal_e_C_per_m2": 0.24, "largest_longitudinal_d_pC_per_N": 2.5, "largest_shear_d_pC_per_N": 4.3, "size_of_hydrostatic_d_pC_per_N": 0.0, "largest_longitudinal_g_mV_m_per_N": 12.4, "largest_thickness_coupling_k2_percent": 0.2, "largest_shear_thickness_coupling_k2_percent": 0.4, "largest_clamped_film_e31f_C_per_m2": 0.25, "largest_harvesting_figure_GPa": 0.31, "e_C_per_m2": {"e14": 0.2}, "d_pC_per_N": {"d14": 4.3}, "elastic_constants_GPa": {"C11": 187, "C12": 41.9, "C44": 47.3}}, "structure": {"cell": {"a": 6.428}, "sites": [["Dy", "4a", 0, 0, 0], ["Ni", "4c", 0.25, 0.25, 0.25], ["Bi", "4b", 0.5, 0.5, 0.5]], "relaxed_in": "r²SCAN", "starting_structure": "a calculated one from the Materials Project"}, "ground_state": {"method": "r²SCAN", "program": "our DFT code", "energy_above_hull_meV_per_atom": 0, "magnetic_order_without_4f_moments": "none"}, "notes_on_the_results": {"notes": ["The longitudinal e is largest in size along [111], at +0.24 C/m². Of that, +0.04 comes from the electrons with the atoms held, and +0.20 from the atoms' shifts, to which the vibration at 166 cm⁻¹ (84% Ni and 14% Dy, by kinetic energy) gives +0.13.", "A plate's most nearly longitudinal thickness vibration has a coupling k² of up to 0.2%, with the plate's normal along [111]. Along it, the static permittivity with the cell held is 22.6, and the stiffness against stretching is 153 GPa. A shear thickness vibration's k² is up to 0.4%, with the normal along [110]. Its motion is along (x, y, z) = (0.00, 0.00, 1.00), with an e of 0.20 C/m² in size and a stiffness at zero field of 47.3 GPa. The static permittivity along that normal is 22.6.", "In a film that its substrate holds in the plane, the transverse coefficient e₃₁,f, which is the charge on its faces for a stretch in the plane, is up to 0.25 C/m² in size, with the film's normal along (x, y, z) = (0.40, 0.40, 0.83). With that normal, e₃₁,f is −0.25 C/m² for a stretch along (x, y, z) = (0.71, −0.71, 0.00), against −0.06 for one across that. Of the −0.25, −0.04 comes from the electrons with the atoms held, and −0.21 from the atoms' shifts, to which the vibration at 166 cm⁻¹ (84% Ni and 14% Dy, by kinetic energy) gives −0.14. The harvesting figure e₃₁,f²/ε is up to 0.31 GPa, with the normal along (x, y, z) = (0.40, 0.40, 0.83), where the film's relative permittivity is 22.7.", "In size, the largest longitudinal d is 2.5 pC/N, along [111]. The largest voltage coefficient g of a plate with electrodes on its faces, which is d over the free crystal's permittivity, both along its normal, is 12.4 mV m/N, along [111]. The largest shear coefficient of any cut is 4.3 pC/N in size, with the field along [001], and the shear in the plane normal to the field. The crystal isn't polar, so an equal pressure on all sides gives no polarisation.", "The remaining notes are on the crystal's structure and ground state.", "The ground state's band edges weren't searched for again with spin–orbit coupling, so its gap with that may be too wide."]}, "run_times": {"this_property": ["Our DFT code, r²SCAN DFPT Γ-point phonons, permittivity and Born charges with their ground state (3 atoms, 7×7×7 k-mesh, 10×10×10 non-uniform k-mesh for the field's response in a reduced basis): 2.0 min on 4 vCPUs (AMD EPYC).", "Our DFT code, r²SCAN single point with Berry-phase polarisation, 3 runs (3 atoms, 10×10×10 k-mesh): 16 to 38 s each on 4 vCPUs (AMD EPYC), summing to 84 s.", "Together these used 14 vCPU-minutes."]}}